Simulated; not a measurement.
{"formula": "Na4YSc3Se8", "space_group": "R-3m", "property": "relaxed structure and formation energy", "method": {"name": "r²SCAN", "program": "dft", "known_error": "On compounds other than oxides and halides in our tests, it missed measured formation enthalpies by 0.06 eV per atom and volumes by 1.6% on average. Its competing phases and elements may have used any of our builds. Put on one zero, their energies agreed within 0.13 meV per atom in nine of ten, but about one magnetic run in fifty ended in another state."}, "notes": ["A learned potential took the relaxation's first steps, and DFT finished it. No distortion of lower symmetry was looked for, except any that an order of spins or orbitals brings, so the crystal may be unstable against one.", "The hull is built from a list of measured and predicted phases of these elements, in the same method. Most of those were relaxed by a learned potential and then loosely by DFT, which in a few left the potential's cell as it was.", "In our tests the cohesive energies of 22 transition metals missed by 0.4 eV per atom on average, and a compound carries its elements' errors in proportion.", "A label such as Na1 counts that element's sites, in the structure's order.", "Our list of phases has no other structure of this formula, so none was compared.", "The gap in r²SCAN is typically 20 to 30% too narrow, by our tests."], "caution": "Some of these results are doubtful; see the notes after them.", "structure": {"cell": {"a": 7.962, "c": 20.681}, "sites": [["Na", "3a", 0, 0, 0], ["Na", "9e", 0.5, 0, 0], ["Y", "3b", 0, 0, 0.5], ["Sc", "9d", 0.5, 0, 0.5], ["Se", "6c", 0, 0, 0.2393], ["Se", "18h", 0.1614, 0.8386, 0.0921]], "relaxed_in": "r²SCAN", "before_relaxation": {"source": "a calculated one from the Alexandria database", "space_group": "R-3m", "cell": {"a": 7.994, "c": 20.917}, "sites": [["Na", "3a", 0, 0, 0], ["Na", "9e", 0.5, 0, 0], ["Y", "3b", 0, 0, 0.5], ["Sc", "9d", 0.5, 0, 0.5], ["Se", "6c", 0, 0, 0.2389], ["Se", "18h", 0.1612, 0.8388, 0.0924]]}}, "values": {"formation_energy_eV_per_atom": -1.873, "energy_above_hull_meV_per_atom": 8, "cohesive_energy_eV_per_atom": 4.42, "band_gap_eV": 1.75, "density_g_per_cm3": 4.16, "volume_Å3_per_atom": 23.65, "magnetic_order": "none", "dimensions_of_bonding": 3, "is_polar": false, "nearest_neighbours_Å": {"Sc–Se": 2.74, "Y–Se": 2.83, "Na–Se": 2.93}, "neighbours": {"Na1": "6 Se at 2.93 Å [NaSe₆ octahedron, angles 82 to 98°]", "Na2": "6 Se at 3.01 Å [NaSe₆ octahedron, angles 83 to 97°]", "Y": "6 Se at 2.83 Å [YSe₆ octahedron, angles 87 to 93°]", "Sc": "6 Se (4 at 2.74 and 2 at 2.75 Å) [ScSe₆ octahedron, angles 87 to 93°]", "Se1": "3 Sc at 2.75 Å and 3 Na at 3.01 Å", "Se2": "2 Sc at 2.74 Å, 1 Y at 2.83 Å and 3 Na (1 at 2.93 and 2 at 3.01 Å)"}, "shortest_distances_of_other_pairs_Å": {"Na–Na": 3.98, "Y–Sc": 3.98, "Sc–Sc": 3.98}, "lowest_mixture_of_other_formulas": [{"formula": "NaScSe2", "space_group": "R-3m", "share_of_atoms": 0.75, "formation_energy_eV_per_atom": -1.843, "structure_is_by_analogy": true}, {"formula": "NaYSe2", "space_group": "R-3m", "share_of_atoms": 0.25, "formation_energy_eV_per_atom": -1.995, "structure_is_from": "the Materials Project"}], "energy_above_that_mixture_meV_per_atom": 8}, "notes_on_the_results": {"notes": ["Through its 6 Se, Na1 shares edges with 6 Na and 6 Sc, and corners with 6 Y. Through its 6 Se, Na2 shares edges with 6 Na, 2 Y and 4 Sc, and corners with 6 Sc. Through its 6 Se, Y shares edges with 6 Na and 6 Sc, and corners with 6 Na. Through its 6 Se, Sc shares edges with 6 Na, 2 Y and 4 Sc, and corners with 6 Na.", "The formation energy is relative to bcc Na, hcp Y (ferromagnetic in r²SCAN, unlike the real metal; the moments lower that metal by about 40 meV per Y atom), hcp Sc (ferromagnetic in r²SCAN, unlike the real metal; the moments lower that metal by about 40 meV per Sc atom) and trigonal Se.", "No moments survive from a start with parallel spins.", "Whether the band gap is direct is left open, since the calculated cell is nearly 4 copies of a smaller one, whose bands it folds together."]}, "run_times": {"relaxation_and_ground_state": ["The learned potential PET-MAD, first guess at the structure, which DFT may not use (16 atoms): 8 s on 4 vCPUs (AMD EPYC).", "r²SCAN single point, 2 runs (16 atoms): 21 s (3×3×3 k-mesh, spin-polarised) and 21 s (5×5×5 k-mesh) on 4 vCPUs (Intel Xeon).", "r²SCAN relaxation (16 atoms, 3×3×3 k-mesh, 4 steps): 18 s on 4 vCPUs (Intel Xeon).", "r²SCAN single point with band energies (16 atoms, 3×3×3 k-mesh, bands at 38 k-points): 11 s on 16 vCPUs (Intel Xeon).", "r²SCAN single point with band energies (16 atoms, 3×3×3 k-mesh, bands at 3 k-points): 14 s on 4 vCPUs (Intel Xeon).", "Together these used 8.4 vCPU-minutes."]}}